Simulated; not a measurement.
{"formula": "BaSrOTe", "space_group": "Cmcm", "property": "relaxed structure and formation energy", "method": {"name": "r²SCAN+rVV10", "program": "dft"}, "notes": ["The values with spin–orbit coupling rest on a further run, with no atom moved. All the others leave it out.", "The hull is built from a list of measured and predicted phases of these elements, in the same method. Most of those were relaxed by a learned potential and then loosely by DFT, which in a few left the potential's cell as it was.", "Our list of phases has no other structure of this formula, so none was compared.", "The gap in r²SCAN+rVV10 is typically 20 to 30% too narrow, by our tests."], "structure": {"cell": {"a": 4.48, "b": 14.943, "c": 7.255}, "sites": [["Ba", "4c", 0, 0.3134, 0.25], ["Sr", "4a", 0, 0, 0], ["O", "4c", 0, 0.8941, 0.25], ["Te", "4c", 0, 0.6205, 0.25]], "relaxed_in": "r²SCAN+rVV10", "before_relaxation": {"source": "a calculated one from the Open Quantum Materials Database", "space_group": "Pnma", "cell": {"a": 7.3, "b": 4.496, "c": 15.134}, "sites": [["Ba", "4c", 0.2398, 0.25, 0.0629], ["Sr", "4c", 0.0233, 0.25, 0.7515], ["O", "4c", 0.272, 0.25, 0.6452], ["Te", "4c", 0.2281, 0.25, 0.371]]}}, "values": {"formation_energy_eV_per_atom": -2.482, "energy_above_hull_meV_per_atom": 96, "cohesive_energy_eV_per_atom": 4.86, "band_gap_eV": 2.55, "gap_is_direct": true, "least_direct_gap_eV": 2.55, "density_g_per_cm3": 5.04, "volume_Å3_per_atom": 30.36, "magnetic_order": "none", "formation_energy_with_spin_orbit_eV_per_atom": -2.479, "band_gap_with_spin_orbit_eV": 2.45, "least_direct_gap_with_spin_orbit_eV": 2.45, "dimensions_of_bonding": 3, "is_polar": false, "nearest_neighbours_Å": {"Sr–O": 2.41, "Ba–O": 2.54, "Sr–Te": 3.4}, "neighbours": {"Ba": "2 O at 2.54 Å (123° apart) and 4 Te (2 at 3.65 and 2 at 3.76 Å)", "Sr": "2 O at 2.41 Å (180° apart) and 4 Te at 3.40 Å [SrO₂Te₄ octahedron, angles 82 to 98°]", "O": "2 Sr at 2.41 Å and 2 Ba at 2.54 Å", "Te": "4 Sr at 3.40 Å and 4 Ba (2 at 3.65 and 2 at 3.76 Å)"}, "shortest_distances_of_other_pairs_Å": {"Sr–Sr": 3.63}, "lowest_mixture_of_other_formulas": [{"formula": "BaTe", "space_group": "Fm-3m", "share_of_atoms": 0.5, "formation_energy_eV_per_atom": -2.114, "structure_is_from": "the Materials Project"}, {"formula": "SrO", "space_group": "Fm-3m", "share_of_atoms": 0.5, "formation_energy_eV_per_atom": -3.043, "structure_is_from": "the Materials Project"}], "energy_above_that_mixture_meV_per_atom": 96}, "notes_on_the_results": {"notes": ["DFT reaches this structure both by itself and after a learned potential has taken the relaxation's first steps. No distortion of lower symmetry was looked for, except any that an order of spins or orbitals brings, so the crystal may be unstable against one.", "The crystal's relaxation began in space group Pnma with 16 atoms in the primitive cell, and ended within 0.03 Å of the higher symmetry of space group Cmcm.", "Through its 2 O and 4 Te, Ba shares edges with 6 Ba and 6 Sr, and corners with 2 Ba (Ba–Te–Ba 150°) and 8 Sr. Through its 2 O and 4 Te, Sr shares faces with 2 Sr, edges with 6 Ba and 2 Sr, and corners with 8 Ba and 4 Sr (Sr–Te–Sr 116°).", "The formation energy is relative to bcc Ba, fcc Sr (ferromagnetic in r²SCAN+rVV10, unlike the real metal; the moments lower that metal by about 8 meV per Sr atom), O₂ molecules and trigonal Te.", "No moments survive from a start with parallel spins.", "The band gap is direct, at Γ."], "on_the_method": {"known_error": "On compounds with a large volume per atom in our tests, it missed measured formation enthalpies by 0.06 eV per atom and volumes by 1.7% on average. Its competing phases and elements may have used any of our builds. Put on one zero, their energies agreed within 0.13 meV per atom in nine of ten, but about one magnetic run in fifty ended in another state."}}, "run_times": {"relaxation_and_ground_state": ["The learned potential PET-MAD, first guess at the structure, which DFT may not use (16 atoms): 18 s on 4 vCPUs (AMD EPYC).", "r²SCAN+rVV10 single point, 5 runs: from 5 s (8 atoms, 24 k-points) to 27 s (16 atoms, 24 k-points, spin-polarised) on 4 vCPUs, summing to 86 s.", "r²SCAN+rVV10 relaxation, 3 runs (16 atoms): from 8 s (24 k-points, 5 steps) to 19 s (80 k-points, 2 steps) on 16 vCPUs, summing to 45 s.", "r²SCAN+rVV10 relaxation, 2 runs: 9 s (8 atoms, 48 k-points, 2 steps) and 17 s (16 atoms, 12 k-points, 5 steps) on 4 vCPUs (AMD EPYC).", "r²SCAN+rVV10 single point with band energies, 2 runs (8 atoms, 48 k-points): 6 s (bands at 9 k-points) and 16 s (bands at 70 k-points) on 4 vCPUs (AMD EPYC).", "r²SCAN+rVV10+SOC single point with band energies (8 atoms, 24 k-points, bands at 8 k-points): 5 s on 16 vCPUs (AMD EPYC).", "Together these used 23 vCPU-minutes."]}}